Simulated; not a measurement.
{"property": "XPS core-level shifts at a defect", "host": "zinc-blende AlAs", "formula": "AlAs", "space_group": "F-43m", "defect": "Te on a site of As next to a vacancy of Al", "symbol": "Te_As–v_Al(-2)", "charge": -2, "series": ["Core-level shifts of Te in zinc-blende AlAs", "Core-level shifts of the host's atoms around a guest on a site of As next to a vacancy of Al in zinc-blende AlAs"], "method": "Every value is calculated by DFT, and not measured, in the plane-wave PAW program VASP 6.6.1. The cell has 216 sites, on a lattice from r²SCAN in our DFT code, with one mean-value k-point, a cutoff of 320 eV and the PAW files Al_GW, As_GW and Te_GW. The start is the lowest state of this charge in an earlier search of many sites, shapes and spins, in r²SCAN and HSE06. Its relaxation is in the meta-GGA r²SCAN, as a closed shell. That state's bonds, charges and core levels are used to choose at most three atoms, within 5.5 Å of the defect. On that structure, r²SCAN, the screened hybrid HSE06 and the GGA PBEsol give each one's binding energy as the difference of two total energies (ΔSCF), without and with a whole core hole. Its electron leaves the cell, the valence electrons relax, and the atoms and the other core electrons are held. The hole has no spin, and there is no spin–orbit coupling. Such an energy holds a constant of the PAW file, so only its shift is given, from a reference in the same supercell. Our own code aligns each cell with the perfect one by its far atoms' core levels, and takes out the potential of a charged defect's images, as Kumagai and Oba's point charges (Phys. Rev. B 89, 195205) in the crystal's calculated static permittivity. Bader charges are from critic2, with the smooth valence density summed in the whole density's basins, so they can differ from all-electron ones. The warm-ups start from neutral atoms' density, which in a charged cell draws a harmless warning from VASP's mixer (BRMIX).", "definitions": "A positive shift is to a higher binding energy. It's that between two peaks of one sample, with one Fermi level, in the limit of few defects. A defect that moves the Fermi level also moves all the peaks together, which isn't counted. A charged defect's own potential is counted, with no screening by free carriers or by a nearby defect of the other sign. The initial-state part is from the Kohn–Sham core level in the ground state, and the screening part is the rest, which is negative where the electrons screen the hole better than at the reference. The final state is the one that an SCF with a closed shell reached, and there are no satellites, widths or intensities. Few atoms lie beside a dilute defect, so a shift doesn't show that its peak could be seen. A small v is a vacancy.", "lab_check": "This method missed its lab check, whose mark was a mean miss of 25%. On 36 shifts of a host's atom with one or two known bonds changed, r²SCAN's mean miss was 0.63 eV, or 56% of the measured shifts' mean size (59% in HSE06 and 52% in PBEsol). Of the 34 that were measured at 0.3 eV or more, it gave 33 the right sign and 1 almost no shift, but it gave the smaller shift of Si–H in silicon the wrong sign. All are lines of O, C, Si, Ge or As, so no metal's line was checked, and none was measured at a lone defect in a bulk crystal. They are of the same bond at a surface, at an interface or in a film, where its strain, screening and charge differ. Our shift was too large in 13 of the 14 where our defect was charged (mostly O–H), and too small in 15 of the 22 where it was neutral. On 6 shifts between two forms of a guest, mostly in heavily doped or implanted samples, r²SCAN's mean miss was 2.55 eV (89%), with every sign right. Most of that miss is from two shifts in SiO₂ between forms of opposite charge, which it made about 2.5 times too large.", "known_error": "In our tests in r²SCAN, a cell about twice as large moved 35 shifts at 16 charged defects by a mean 0.02 eV (1.5% of their mean size) and at most 0.08, and 12 shifts at 6 neutral ones by a mean 0.04 eV (6%) and at most 0.15, at a deep defect in silicon. A cutoff of 600 eV with harder PAW files for the light elements moved 20 shifts by a mean 0.01 eV (0.7%). Like atoms' core levels in the perfect cells differ by up to 0.04 eV, and mostly by under 0.01, so a shift of under 0.1 eV means little. Searching 61 defects again, with three times the random moves, found a lower state at 7 of their 183 stable charges (4%).", "notes": ["With one k-point, atoms that should be alike beside a deep defect in silicon can differ in their places and shifts, and the most shifted of them is the one given. This host has shown the same error.", "In our tests on a few gas molecules, the frozen core of this PAW file for Al put two Al 2p shifts a mean 0.15 eV (12%) off all-electron ΔSCF's in PySCF.", "This PAW file for As freezes the shallow 3d shell that holds the hole, which can put its shifts off, above all beside O or F. "], "lines": [{"line": "Te 3d", "atom": "Te1", "which": "the defect's own Te", "neighbours_in_r²SCAN": "3 Al at 2.63 Å", "Bader_charge_in_r²SCAN_e": -1.29, "against": "the line of Te_As(+1) in the same crystal", "note": "With the hole the far atoms feel only part of the charge that they do of a hole in the perfect crystal (75% in r²SCAN). So some charge may have fallen towards that hole, or another final state may lie close by, and this shift is less sure.", "shift_eV": {"r²SCAN": -1.57, "HSE06": -1.56, "PBEsol": -1.44}, "agreement_between_methods": "The three methods agree on the sign. They span 0.13 eV, or 9% of their mean size.", "parts_in_r²SCAN_eV": {"initial_state": -1.6, "screening": 0.03}, "alignment_and_images_included_in_r²SCAN_eV": -0.72, "reference_sites_in_r²SCAN": [{"neighbours": "4 Al at 2.69 Å", "Bader_charge_e": -1.42}]}, {"line": "Al 2p", "atom": "Al5", "which": "the Al whose bonds the defect changes most, or one of several such, which is on or near a site of its own, 2.6 Å from the nearest part of the defect", "neighbours_in_r²SCAN": "3 As at 2.45 Å and 1 Te at 2.63 Å", "Bader_charge_in_r²SCAN_e": 1.97, "against": "the line of Al in the perfect crystal", "shift_eV": {"r²SCAN": -0.43, "HSE06": -0.41, "PBEsol": -0.41}, "agreement_between_methods": "The three methods agree on the sign. They span 0.02 eV, or 5% of their mean size.", "parts_in_r²SCAN_eV": {"initial_state": -0.39, "screening": -0.04}, "alignment_and_images_included_in_r²SCAN_eV": -0.44, "reference_sites_in_r²SCAN": [{"neighbours": "4 As at 2.46 Å", "Bader_charge_e": 1.99}]}, {"line": "As 3d", "atom": "As3", "which": "the As whose bonds the defect changes most, or one of several such, which is on or near a site of its own, 2.3 Å from the nearest part of the defect", "neighbours_in_r²SCAN": "3 Al at 2.40 to 2.41 Å", "Bader_charge_in_r²SCAN_e": -1.81, "against": "the line of As in the perfect crystal", "shift_eV": {"r²SCAN": -1.48, "HSE06": -1.48, "PBEsol": -1.35}, "agreement_between_methods": "The three methods agree on the sign. They span 0.13 eV, or 9% of their mean size.", "parts_in_r²SCAN_eV": {"initial_state": -1.44, "screening": -0.04}, "alignment_and_images_included_in_r²SCAN_eV": -0.45, "reference_sites_in_r²SCAN": [{"neighbours": "4 Al at 2.46 Å", "Bader_charge_e": -1.99}]}], "structure_in_r²SCAN": {"shape": "One Te lies on a 4-fold site of As, with 3 Al at 2.63 Å. A 4-fold site of Al is empty, 2.21 Å from the Te.", "largest_force_eV_per_Å": 0.02, "triplet_above_the_closed_shell_at_this_structure_and_k_point_eV": 1.6, "nearest_and_most_shifted_atoms": {"columns": "atom, x, y and z (Å from the defect's middle), Bader charge (e), and initial-state shift (eV; Al 2p, As 3d and Te 3d) from its own site in the perfect crystal, or for one of the defect's own atoms from its reference", "rows": ["Te1 -0.639 0.639 -0.639 -1.29 -1.60", "As2 1.948 -1.945 -0.673 -1.81 -1.44", "As3 1.949 0.673 1.945 -1.81 -1.44", "As4 -0.677 -1.948 1.948 -1.81 -1.44", "Al5 0.694 2.244 -2.244 +1.97 -0.39", "Al6 -2.244 2.244 0.694 +1.97 -0.38", "Al7 -2.244 -0.694 -2.244 +1.97 -0.38", "Al8 3.409 -0.559 3.407 +1.97 -0.81", "Al9 3.408 -3.407 0.560 +1.97 -0.81", "Al10 0.560 -3.408 3.408 +1.97 -0.80", "Al11 0.736 2.125 3.428 +1.97 -0.77", "Al12 0.736 -3.428 -2.125 +1.97 -0.77", "Al13 -2.125 -0.734 3.430 +1.97 -0.77", "Al14 -2.125 -3.430 0.734 +1.97 -0.78", "Al15 3.429 -0.734 -2.126 +1.97 -0.78", "Al16 3.429 2.127 0.734 +1.97 -0.78"]}, "references": {"Te_As(+1)": "One Te lies on a 4-fold site of As, with 4 Al at 2.69 Å."}, "primitive_cell_Å": ["2.8394 -2.8394 0.0000", "-2.8394 0.0000 -2.8393", "2.8394 2.8394 0.0000"], "supercell_matrix": [[-3, -6, -3], [-3, 0, 3], [-3, 0, -3]], "nearest_image_Å": 17}, "run_times": ["r²SCAN relaxation in VASP, with core levels and a triplet's single point, 2 runs (215 to 216 atoms): 1,161 to 1,179 s each on 16 vCPUs (AMD EPYC, Intel Xeon).", "r²SCAN relaxation of the perfect cell in VASP, with core levels (216 atoms): 472 s on 16 vCPUs (AMD EPYC).", "r²SCAN single point in VASP, and its Bader charges in critic2, 3 runs (215 to 216 atoms): 317 to 391 s each on 16 vCPUs (AMD EPYC, Intel Xeon).", "r²SCAN single points without a core hole and with each, in VASP, from a semilocal warm-up, 4 runs (215 to 216 atoms): 561 to 1,061 s each on 16 vCPUs (AMD EPYC, Intel Xeon).", "HSE06 single point without a core hole, in VASP, from a semilocal warm-up, 3 runs (215 to 216 atoms): 947 to 1,789 s each on 16 vCPUs (AMD EPYC).", "HSE06 single point with a core hole, in VASP, from a semilocal warm-up, 6 runs (215 to 216 atoms): 1,081 to 1,951 s each on 16 vCPUs (AMD EPYC, Intel Xeon).", "PBEsol single points without a core hole and with each, in VASP, from a semilocal warm-up, 4 runs (215 to 216 atoms): 235 to 515 s each on 16 vCPUs (AMD EPYC).", "PBEsol single point without a core hole, in VASP, from a semilocal warm-up (216 atoms): 310 s on 16 vCPUs (AMD EPYC)."]}